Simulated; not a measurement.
{"guest": "N", "face": "Mo(100)", "about": "N on the face and between the atoms under it. That bears on whether it gathers at the face of a growing film of Mo, or is buried in it.", "coverage": "4 N atoms in the cell, or 5.0 on each nm². One goes under the face while the others stay on their sites.", "method": "Plane-wave PAW DFT in VASP 6.6.1, with its usual datasets at 450 eV. rev-vdW-DF2 made the structures, from the proposals of the learned potential PET-MAD. RPBE, BEEF-vdW and r²SCAN+rVV10 are single points on those, with all lengths scaled to each one's own lattice. The face is an ideal one, in a small cell with no other defect, and energies are electronic unless they say otherwise. The slab is Mo56, 9.3 Å thick with its lowest 16 atoms held, in a cell of 0.79 nm² by 22.9 Å. Its k-mesh is 3×3 for structures and 4×4 shifted for energies, which are extrapolated from a Gaussian smearing of 0.2 eV, and have a dipole correction. The slab's runs have no spin, and each state was tested for a magnet from one start in rev-vdW-DF2. Against rev-vdW-DF2's, lengths are +0.9% in RPBE, +0.6% in BEEF-vdW, +0.0% in r²SCAN+rVV10. A depth is measured from the surface that a ball of radius 4 Å traces as it rolls over the film's nuclei. An atom is on the face where that is negative, shallow down to 2.15 Å, and deep from there to 4.3 Å.", "search": "PET-MAD relaxed 64 layers on the lone atom's sites, and DFT 1 of them. The layer is the lowest whose atoms all stay apart and on the face. The atom that goes under is PET-MAD's most weakly bound, among those whose removal moves no other by over 0.9 Å, if there are any. PET-MAD relaxed 191 starts of that atom, on the face and under it, and found 25 minima that leave the other atoms on their sites. DFT relaxed the lowest few of each zone, and also started in up to three shallow holes where PET-MAD has no minimum. A zone's state is the lowest that ended there. Any structure in which whole planes of the film had slid was set aside, even if lower, since these values are for the unfaulted film. PET-MAD then tried 0 bands between near minima, and 0 pushes of the atom. A top is the highest saddle that DFT converged on the lowest route that was found between two states, and was followed down on both sides. A route may begin at any site on the face whose depth is less than −0.8 Å, since moves along the face are taken to be easier. A lower state or route may exist, and a hop this near the face needn't have the bulk's barrier. Last, as a test, each buried state with a film atom over 0.6 Å off its clean site was shaken at random, by about 0.08 Å an atom, and relaxed again. One such shake can miss an unstable state.", "known_errors": ["Our check against measurements, mostly quoted ones, had only lone atoms in pure metals, with no halogen and only two on a lattice site. It added the interstitials' zero-point energies. For the deepest H's energy against the enthalpy of solution in the bulk, in 14 cases (H), rev-vdW-DF2 was off by a mean 0.11 eV (24% of their mean size), and by 21% in the changes between them, which met our mark. The first figure is 42% in RPBE, 52% in BEEF-vdW and 23% in r²SCAN+rVV10. For the face's state against the deepest, beside the enthalpy of segregation, in 15 cases (C, S, Si and H), rev-vdW-DF2 was off by a mean 0.29 eV (23% of their mean size), and by 56% in the changes between them, which missed our mark. The first figure is 25% in RPBE, 25% in BEEF-vdW and 30% in r²SCAN+rVV10. Those on a lattice site were off by 0.70 eV (50%) and 0.75 eV (79%), against measurements that we had marked beforehand as weak.", "For the barriers against measured ones, most of which are of diffusion in the bulk and were set beside the inner hop's, in 15 cases (C, H, N and O), rev-vdW-DF2 was off by a mean 0.24 eV (18% of their mean size), and by 34% in the changes between them, which missed our mark. The first figure is 17% in RPBE, 19% in BEEF-vdW and 19% in r²SCAN+rVV10.", "In random samples, the differences between a case's states and tops moved by a mean 0.01 eV (1% of their mean size) and at most 0.10 eV, in 174 cases, with two more k-points each way in rev-vdW-DF2. Lone atoms' formation energies then moved by a mean 0.01 eV (1% of their mean size) and at most 0.14 eV, in 171 cases. The Bader charges' grid wasn't tested.", "Our DFT code, a second code with its own datasets, differed on the energies between states and tops by a mean 0.02 eV (1% of their mean size) and at most 0.14 eV, in 122 cases, and in r²SCAN+rVV10 by a mean 0.02 eV (1% of their mean size) and at most 0.15 eV, in 122 cases. It didn't repeat the formation energies.", "On lattice sites, a larger slab moved those differences in rev-vdW-DF2 by a mean 0.11 eV (13% of their mean size) and at most 0.53 eV, in 18 cases, and the formation energies by a mean 0.09 eV (5% of their mean size) and at most 0.59 eV, in 20 cases.", "Between the atoms, a larger slab moved those differences in rev-vdW-DF2 by a mean 0.08 eV (4% of their mean size) and at most 0.37 eV, in 9 cases, and the formation energies by a mean 0.05 eV (4% of their mean size) and at most 0.20 eV, in 9 cases.", "With three times the starts, on the same potential, 1 of 119 states and 1 of 15 tops were new or over 0.05 eV lower."], "states": {"on the face": {"mean_formation_energy_eV": {"from": "NH3 less 3/2 H2, in the gas", "rev-vdW-DF2": -1.75, "RPBE": -1.2, "BEEF-vdW": -1.48, "r²SCAN+rVV10": -1.74, "range": "0.55 eV, 36% of their mean size", "signs": "agree"}, "in_rev-vdW-DF2": {"depth_Å": -0.96, "height_over_the_clean_face's_outermost_atoms_Å": 0.53, "nearest_neighbours_Å": {"Mo": [2.07, 2.16, 2.16, 2.37, 2.37]}, "nearest_other_guest_Å": 4.45, "bader_charge_e": -1.39, "largest_move_of_a_film_atom_Å": 0.35, "strain_energy_of_the_film_without_its_guests_on_the_structures_mesh_eV": 1.7, "wavenumbers_cm-1": "241 390 500", "it_and_its_neighbours_Å": "N 0.00 0.00 0.53; Mo 0.00 0.00 -1.54; Mo -2.12 0.00 0.13; Mo 2.12 0.00 0.13; Mo 0.00 2.33 0.13; Mo 0.00 -2.34 0.13; N 4.45 0.00 0.53; N 4.45 -4.45 0.53; N 0.00 4.45 0.53"}}, "shallow": {"energy_over_that_on_the_face_eV": {"rev-vdW-DF2": 2.31, "RPBE": 2.29, "BEEF-vdW": 2.37, "r²SCAN+rVV10": 2.49, "range": "0.20 eV, 8% of their mean size", "signs": "agree"}, "in_rev-vdW-DF2": {"depth_Å": 0.85, "height_over_the_clean_face's_outermost_atoms_Å": -1.35, "nearest_neighbours_Å": {"Mo": [1.96, 1.97, 2.14, 2.14, 2.2, 2.2]}, "nearest_other_guest_Å": 3.98, "bader_charge_e": -1.47, "largest_move_of_a_film_atom_Å": 0.42, "strain_energy_of_the_film_without_its_guests_on_the_structures_mesh_eV": 2.72, "wavenumbers_cm-1": "377 407 776", "it_and_its_neighbours_Å": "N 0.00 0.00 -1.35; Mo 1.38 1.38 -1.30; Mo -1.39 -1.39 -1.34; Mo -1.30 1.04 -0.01; Mo 1.04 -1.31 -0.01; Mo 1.05 -1.06 -2.98; Mo -1.06 1.05 -2.98; N -3.30 1.11 0.58; N -3.40 -3.40 0.53; N 1.11 -3.30 0.58"}}, "deep": {"energy_over_that_on_the_face_eV": {"rev-vdW-DF2": 2.01, "RPBE": 2.01, "BEEF-vdW": 2.1, "r²SCAN+rVV10": 2.08, "range": "0.09 eV, 4% of their mean size", "signs": "agree"}, "in_rev-vdW-DF2": {"depth_Å": 2.17, "height_over_the_clean_face's_outermost_atoms_Å": -2.79, "nearest_neighbours_Å": {"Mo": [1.98, 2.0, 2.16, 2.16, 2.16, 2.16]}, "nearest_other_guest_Å": 5.6, "bader_charge_e": -1.43, "largest_move_of_a_film_atom_Å": 0.63, "strain_energy_of_the_film_without_its_guests_on_the_structures_mesh_eV": 2.1, "wavenumbers_cm-1": "429 429 742", "it_and_its_neighbours_Å": "N 0.00 0.00 -2.79; Mo 0.00 0.00 -0.81; Mo 0.00 0.00 -4.79; Mo 0.00 -2.15 -2.97; Mo 0.00 2.15 -2.96; Mo -2.15 0.00 -2.97; Mo 2.15 0.00 -2.97; N -4.45 0.00 0.60; N -4.45 -4.45 0.54; N 0.00 -4.45 0.61"}}}, "barriers": {"rates": "By transition-state theory for one atom, at kT/h over the highest in free energy of the top and the two states, with no tunnelling or count of equivalent paths. Only that atom vibrates, harmonically and as in rev-vdW-DF2, with modes under 50 cm⁻¹ raised to that. At a top it has the two modes across its own motion.", "°C": [200, 300, 400], "from the face to the shallow state": {"route": "PET-MAD had no route, so DFT searched from the straight line between the buried state and a near site on the face.", "inward": {"barrier_eV": {"rev-vdW-DF2": 2.45, "RPBE": 2.37, "BEEF-vdW": 2.44, "r²SCAN+rVV10": 2.62, "range": "0.25 eV, 10% of their mean size"}, "rev-vdW-DF2_zero_point_change_to_the_top_eV": 0.0, "rev-vdW-DF2_prefactor_at_300_°C_per_s": "4.3e+12", "log10_rate_constant_per_s": {"rev-vdW-DF2": [-13.5, -8.9, -5.7], "RPBE": [-12.7, -8.3, -5.2], "BEEF-vdW": [-13.4, -8.9, -5.7], "r²SCAN+rVV10": [-15.3, -10.4, -7.0], "range": [2.6, 2.1, 1.8]}}, "outward": {"barrier_eV": {"rev-vdW-DF2": 0.14, "RPBE": 0.08, "BEEF-vdW": 0.08, "r²SCAN+rVV10": 0.13, "range": "0.06 eV, 56% of their mean size"}, "rev-vdW-DF2_zero_point_change_to_the_top_eV": -0.02, "rev-vdW-DF2_prefactor_at_300_°C_per_s": "7.1e+12", "log10_rate_constant_per_s": {"rev-vdW-DF2": [11.6, 11.9, 12.0], "RPBE": [12.2, 12.3, 12.4], "BEEF-vdW": [12.2, 12.4, 12.5], "r²SCAN+rVV10": [11.7, 11.9, 12.1], "range": [0.6, 0.5, 0.5]}}, "top_in_rev-vdW-DF2": {"depth_Å": 0.46, "height_over_the_clean_face's_outermost_atoms_Å": -0.95, "nearest_neighbours_Å": {"Mo": [1.93, 1.98, 2.04, 2.04]}, "nearest_other_guest_Å": 3.88, "bader_charge_e": -1.43, "largest_move_of_a_film_atom_Å": 0.46, "strain_energy_of_the_film_without_its_guests_on_the_structures_mesh_eV": 2.41, "wavenumbers_cm-1": "444 745", "it_and_its_neighbours_Å": "N 0.00 0.00 -0.95; Mo 1.34 1.33 -1.35; Mo -1.36 -1.37 -1.36; Mo -1.38 1.12 0.05; Mo 1.12 -1.38 0.04; N -3.37 1.16 0.61; N -3.39 -3.39 0.52; N 1.16 -3.36 0.60"}, "minima_on_its_two_sides_in_rev-vdW-DF2": {"outer": {"is": "on the face", "depth_Å": -0.65, "eV_against_the_top_on_the_structures_mesh": -1.58}, "inner": {"is": "shallow", "depth_Å": 0.85, "eV_against_the_top_on_the_structures_mesh": -0.12}}}, "from the shallow state to the deep state": {"route": "PET-MAD had no route, so DFT searched from the straight line between the two states.", "inward": {"barrier_eV": {"rev-vdW-DF2": 1.74, "RPBE": 1.67, "BEEF-vdW": 1.67, "r²SCAN+rVV10": 1.89, "range": "0.22 eV, 13% of their mean size"}, "rev-vdW-DF2_zero_point_change_to_the_top_eV": -0.02, "rev-vdW-DF2_prefactor_at_300_°C_per_s": "6.6e+12", "log10_rate_constant_per_s": {"rev-vdW-DF2": [-5.5, -2.3, 0.0], "RPBE": [-4.7, -1.6, 0.5], "BEEF-vdW": [-4.8, -1.7, 0.5], "r²SCAN+rVV10": [-7.1, -3.6, -1.1], "range": [2.4, 2.0, 1.6]}}, "outward": {"barrier_eV": {"rev-vdW-DF2": 2.05, "RPBE": 1.95, "BEEF-vdW": 1.94, "r²SCAN+rVV10": 2.3, "range": "0.36 eV, 17% of their mean size"}, "rev-vdW-DF2_zero_point_change_to_the_top_eV": -0.02, "rev-vdW-DF2_prefactor_at_300_°C_per_s": "7.2e+12", "log10_rate_constant_per_s": {"rev-vdW-DF2": [-8.7, -4.9, -2.3], "RPBE": [-7.7, -4.1, -1.5], "BEEF-vdW": [-7.6, -4.0, -1.5], "r²SCAN+rVV10": [-11.4, -7.1, -4.1], "range": [3.8, 3.1, 2.6]}}, "top_in_rev-vdW-DF2": {"depth_Å": 1.79, "height_over_the_clean_face's_outermost_atoms_Å": -2.27, "nearest_neighbours_Å": {"Mo": [1.93, 1.93, 1.97, 1.99]}, "nearest_other_guest_Å": 4.56, "bader_charge_e": -1.32, "largest_move_of_a_film_atom_Å": 0.47, "strain_energy_of_the_film_without_its_guests_on_the_structures_mesh_eV": 2.28, "wavenumbers_cm-1": "527 699", "it_and_its_neighbours_Å": "N 0.00 0.00 -2.27; Mo -1.19 1.29 -3.06; Mo 1.29 -1.19 -3.06; Mo -1.21 -1.21 -1.29; Mo 1.22 1.22 -1.30; N -3.32 1.16 0.63; N -3.31 -3.31 0.55; N 1.16 -3.32 0.63"}, "minima_on_its_two_sides_in_rev-vdW-DF2": {"outer": {"is": "shallow", "depth_Å": 0.86, "eV_against_the_top_on_the_structures_mesh": -1.78}, "inner": {"is": "deep", "depth_Å": 2.53, "eV_against_the_top_on_the_structures_mesh": -0.7}}}}, "run_times": ["rev-vdW-DF2 single points on a crystal at several volumes in VASP (1 atoms): 353 s on 16 vCPUs (AMD EPYC).", "RPBE single points on a crystal at several volumes in VASP (1 atoms): 25 s on 16 vCPUs (AMD EPYC).", "BEEF-vdW single points on a crystal at several volumes in VASP (1 atoms): 420 s on 16 vCPUs (AMD EPYC).", "r²SCAN+rVV10 single points on a crystal at several volumes in VASP (1 atoms): 94 s on 16 vCPUs (AMD EPYC).", "a search with the learned potential PET-MAD, 7 runs (56 to 60 atoms): 17 to 319 s each on 16 vCPUs (AMD EPYC, Intel Xeon).", "rev-vdW-DF2 relaxation of a slab in VASP, with the learned potential PET-MAD choosing the steps, 17 runs (56 to 60 atoms): 1,177 to 3,651 s each on 16 vCPUs (AMD EPYC, Intel Xeon).", "rev-vdW-DF2 single point on a slab in VASP, with Bader's charges by critic2, 7 runs (56 to 60 atoms): 1,007 to 1,481 s each on 16 vCPUs (AMD EPYC, Intel Xeon).", "RPBE, BEEF-vdW and r²SCAN+rVV10 single points on a slab in VASP, 6 runs (56 to 60 atoms): 3,835 to 6,775 s each on 16 vCPUs (AMD EPYC, Intel Xeon).", "rev-vdW-DF2 test for spin in VASP (56 atoms): 5,127 s on 16 vCPUs (AMD EPYC).", "rev-vdW-DF2 test for spin, force constants of a guest, and single point without it in VASP, 5 runs (60 atoms): 4,999 to 23,188 s each on 16 vCPUs (AMD EPYC, Intel Xeon).", "rev-vdW-DF2 band between two minima in VASP, with the learned potential PET-MAD choosing the steps, 2 runs (60 atoms): 17,378 to 20,428 s each on 32 vCPUs (AMD EPYC).", "rev-vdW-DF2 relaxation of a molecule, and its single points in four functionals, in VASP, 2 runs (2 to 4 atoms): 132 to 197 s each on 16 vCPUs (AMD EPYC, Intel Xeon)."]}